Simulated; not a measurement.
{"formula": "Bi3SbS6", "space_group": "P2_1/m", "property": "Mössbauer parameters", "of": {"nucleus": "121Sb"}, "method": {"name": "r²SCAN+rVV10", "program": "dft", "known_error": "In our tests its isomer shifts missed 16 measured ones by 0.5 mm/s on average, and its quadrupole couplings missed 83 measured ones of various elements, three of them Sb's, by 10% in the median."}, "notes": ["The parameters are for atoms at rest. The coupling is eQVzz, for a tabulated quadrupole moment Q of −543 mb (Stone, IAEA, INDC(NDS)-0833, 2021).", "The isomer shift is against InSb, from the density at the nucleus by a straight line that is fitted to measured shifts. In our tests that line put InSb itself at +0.47 mm/s, and not at zero. How well it ranks similar crystals hasn't been tested.", "Spin–orbit coupling is left out, which can move the gradients at and beside Bi and Sb. In our tests it moved some heavy elements' by next to nothing, and Bi's in Bi₂Se₃ by over half.", "The remaining notes are on the crystal's structure and ground state.", "Without spin–orbit coupling, the gap in r²SCAN+rVV10 of a compound of Pb, Bi or Po can be far wider than the real one, as it is in PbTe and Bi₂Te₃.", "With spin–orbit coupling a gap in r²SCAN+rVV10 is usually too narrow, so it needn't be nearer the real one than the gap without."], "values": {"sites": {"Sb": {"isomer_shift_mm_per_s": -6.28, "quadrupole_coupling_mm_per_s": 7.83, "Vzz_1e21_V_per_m2": -17.9, "asymmetry": 0.19, "Vzz_axis": "at 29° to its shortest bond (to S)"}}}, "structure": {"cell": {"a": 11.701, "b": 3.963, "c": 11.74, "beta": 107.54}, "sites": [["Bi", "2e", 0.038, 0.25, 0.335], ["Bi", "2e", 0.4246, 0.25, 0.8485], ["Bi", "2e", 0.6555, 0.25, 0.5709], ["Sb", "2e", 0.8138, 0.25, 0.0154], ["S", "2e", 0.0435, 0.25, 0.8897], ["S", "2e", 0.2296, 0.25, 0.2638], ["S", "2e", 0.3933, 0.25, 0.0676], ["S", "2e", 0.4299, 0.25, 0.6043], ["S", "2e", 0.7494, 0.25, 0.2006], ["S", "2e", 0.8746, 0.25, 0.5114]], "relaxed_in": "r²SCAN+rVV10", "starting_structure": "a calculated one from the Alexandria database"}, "ground_state": {"method": "r²SCAN+rVV10", "program": "dft", "energy_above_hull_meV_per_atom": 32, "magnetic_order": "none"}, "notes_on_the_results": {"notes": ["By Löwdin's projections, Sb's valence shell holds 1.88 s and 2.32 p electrons, of which the p orbital along the axis of Vzz holds 0.86 electrons, and the two across it 0.73 each on average. These counts move charge from anions to cations, so they compare only between sites with like neighbours, and to about 0.03 electron. So small an imbalance says little about the gradient. In a few test crystals an s electron was worth about −19 mm/s of shift, and a p electron +1."]}, "run_times": {"this_property": ["r²SCAN+rVV10 single point with electric field gradients (20 atoms, 84 k-points): 37 s on 16 vCPUs (Intel Xeon).", "r²SCAN+rVV10 single point (20 atoms, 84 k-points): 18 s on 16 vCPUs (AMD EPYC).", "Together these used 15 vCPU-minutes."]}}